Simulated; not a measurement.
{"formula": "C9H12F9OP", "space_group": "R3c", "property": "relaxed structure and formation energy", "method": {"name": "r²SCAN+rVV10", "program": "dft", "known_error": "On molecular and organic crystals with hydrogen in our tests, none with a Hubbard U, it put 14 formation energies 0.1 eV per atom below their measured enthalpies, and made volumes 5% too small, on average. Its competing phases and elements may have used any of our builds. Put on one zero, their energies agreed within 0.13 meV per atom in nine of ten, but about one magnetic run in fifty ended in another state."}, "notes": ["The hull is built from a list of measured and predicted phases of these elements, in the same method. Most of those were relaxed by a learned potential and then loosely by DFT, which in a few left the potential's cell as it was.", "The formation energy leaves out zero-point energy, which matters with so much hydrogen.", "The cohesive energy is relative to free atoms, and not to free molecules.", "An organic compound can lie far above the hull and still keep, since its bonds change only over high barriers.", "The groups are judged by their atoms' distances, and leave out bonds to metals.", "A label such as C1 counts that element's sites, in the structure's order.", "The formation energy is relative to graphite, H₂ molecules, black P (measured enthalpies usually start from red P or else from white P, which lies higher), O₂ molecules and F₂ molecules.", "Our list of phases has no other structure of this formula, so none was compared.", "In a crystal of molecules, the gap in r²SCAN+rVV10 was typically 35 to 45% narrower than by G₀W₀ in our tests."], "caution": "Some of these results are doubtful; see the notes after them.", "structure": {"cell": {"a": 14.804, "c": 9.759}, "sites": [["C", "18b", 0.0058, 0.115, 0], ["C", "18b", 0.0244, 0.447, 0.6531], ["C", "18b", 0.0844, 0.2138, 0.9253], ["H", "18b", 0.024, 0.1162, 0.1087], ["H", "18b", 0.0624, 0.2257, 0.4305], ["H", "18b", 0.0642, 0.2113, 0.8172], ["H", "18b", 0.1777, 0.0721, 0.993], ["P", "6a", 0, 0, 0.4269], ["O", "6a", 0, 0, 0.2737], ["F", "18b", 0.0125, 0.4622, 0.7871], ["F", "18b", 0.0263, 0.3569, 0.6462], ["F", "18b", 0.1606, 0.3971, 0.9227]], "relaxed_in": "r²SCAN+rVV10", "before_relaxation": {"source": "a measured one from the Crystallography Open Database", "space_group": "R3c", "cell": {"a": 15.355, "c": 10.077}, "sites": [["C", "18b", 0.0167, 0.1156, 0], ["C", "18b", 0.0303, 0.4747, 0.6457], ["C", "18b", 0.1018, 0.2072, 0.9338], ["H", "18b", 0.0305, 0.1173, 0.0941], ["H", "18b", 0.0439, 0.2084, 0.4516], ["H", "18b", 0.0913, 0.2015, 0.8386], ["H", "18b", 0.1626, 0.0452, 0.9898], ["P", "6a", 0, 0, 0.4304], ["O", "6a", 0, 0, 0.2819], ["F", "18b", 0.0141, 0.4753, 0.7746], ["F", "18b", 0.0249, 0.3863, 0.6281], ["F", "18b", 0.1864, 0.3831, 0.9201]]}}, "values": {"formation_energy_eV_per_atom": -0.921, "energy_above_hull_meV_per_atom": 212, "cohesive_energy_eV_per_atom": 4.41, "band_gap_eV": 6.35, "gap_is_direct": true, "least_direct_gap_eV": 6.35, "density_g_per_cm3": 1.82, "volume_Å3_per_atom": 9.65, "magnetic_order": "none", "covalent_groups_of_non_metals_per_formula_unit": {"C9H12F9OP": 1}, "dimensions_of_bonding": 0, "is_polar": true, "nearest_neighbours_Å": {"C–H": 1.09, "C–F": 1.35, "P–O": 1.49}, "neighbours": {"C1": "2 H at 1.09 Å (107° apart), 1 C at 1.52 Å and 1 P at 1.81 Å (C–C–P 112°)", "C2": "3 F at 1.35 Å and 1 C at 1.50 Å", "C3": "2 H at 1.09 Å (108° apart) and 2 C at 1.50 and 1.52 Å (C–C–C 111°)", "H1, H2, H3 and H4": "1 C at 1.09 Å", "P": "1 O at 1.49 Å and 3 C at 1.81 Å", "O": "1 P at 1.49 Å", "F1, F2 and F3": "1 C at 1.35 Å"}, "lowest_mixture_of_other_formulas": [{"formula": "(H3O)PF6", "space_group": "P-1", "share_of_atoms": 0.344, "formation_energy_eV_per_atom": -2.203, "structure_is_by_analogy": true}, {"formula": "CH4", "space_group": "I-43m", "share_of_atoms": 0.234, "formation_energy_eV_per_atom": -0.258, "structure_is_from": "the Materials Project"}, {"formula": "C", "share_of_atoms": 0.234}, {"formula": "HF", "space_group": "Cmc2_1", "share_of_atoms": 0.188, "formation_energy_eV_per_atom": -1.678, "structure_is_from": "our own calculations"}], "energy_above_that_mixture_meV_per_atom": 212}, "measured": ["Measured at 296 K: a = 15.355 Å and c = 10.077 Å (Lin et al., RSC Advances, 2022; COD 7244378). The relaxed volume is 10.0% smaller. In the measured cell, the relaxed fractional coordinates put the farthest atom 0.55 Å from its measured place."], "notes_on_the_results": {"notes": ["DFT reaches this structure both by itself and after a learned potential has taken the relaxation's first steps. No distortion of lower symmetry was looked for, except any that an order of spins or orbitals brings, so the crystal may be unstable against one.", "The crystal's relaxation moved far from the starting structure.", "Its volume ends 10% smaller than in the measured structure from which it began. The calculation leaves out thermal and zero-point expansion.", "The strongest bonds, judged by their lengths, form separate C₉H₁₂POF₉ groups, and the shortest contact between those is H–O at 2.25 Å. Between atoms other than H it is F–F at 2.89 Å.", "No moments survive from a start with parallel spins.", "The band gap is direct, at Γ. The valence bands are as high at the zone-boundary point k = (0.5, 0.5, 0), to within 0.01 eV. Here k is in the reciprocal axes of the conventional cell."]}, "run_times": {"relaxation_and_ground_state": ["The learned potential PET-MAD, first guess at the structure, which DFT may not use (64 atoms): 16 s on 4 vCPUs (Intel Xeon).", "r²SCAN+rVV10 single point, 2 runs (64 atoms, 3×3×3 k-mesh, spin-polarised): 15 to 39 s each on 16 vCPUs.", "r²SCAN+rVV10 relaxation, 3 runs (64 atoms): from 22 s (4×4×4 k-mesh, 2 steps) to 65 s (3×3×3 k-mesh, 13 steps) on 16 vCPUs (Intel Xeon), summing to 2.2 min.", "r²SCAN+rVV10 single point with band energies, 2 runs (64 atoms, 3×3×3 k-mesh): 14 s (bands at 22 k-points) and 23 s (bands at 37 k-points) on 16 vCPUs (AMD EPYC).", "Together these used 61 vCPU-minutes."]}}